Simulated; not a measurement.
{"formula": "YSc5As6", "space_group": "C2/m", "property": "plasma frequency and Fermi velocity", "method": {"name": "r²SCAN", "program": "The DFT code and BoltzTraP2 26.3.1", "known_error": "In our tests on 28 metals, its plasma frequencies missed the measured ones by 13% in the median and were mostly too high, most of all in the magnets Fe and FeSn, at 1.7 and 2.6 times the measured."}, "notes": ["BoltzTraP2 interpolated the bands from 256 irreducible k-points. The sums over the Fermi surface are at 300 K, without spin–orbit coupling. The plasma frequency is Drude's, unscreened. All electrons are taken to have one mean free path λ, which isn't calculated. Correlations that make electrons heavier are left out."], "structure": {"cell": {"a": 6.785, "b": 11.75, "c": 6.78, "beta": 109.51}, "sites": [["Y", "2a", 0, 0, 0], ["Sc", "2d", 0, 0.5, 0.5], ["Sc", "4g", 0, 0.3328, 0], ["Sc", "4h", 0, 0.1647, 0.5], ["As", "4i", 0.2571, 0, 0.7456], ["As", "8j", 0.2438, 0.3291, 0.7444]], "relaxed_in": "r²SCAN", "starting_structure": "a calculated one from the Alexandria database"}, "values": {"plasma_frequency_eV": 2.46, "rms_fermi_velocity_1e5_m_per_s": 6.97, "resistivity_times_mean_free_path_1e-16_ohm_m2": 57.7, "lowest_plasma_frequency_eV": 2.45, "highest_plasma_frequency_eV": 2.48, "resistivity_times_mean_free_path_along_best_axis_1e-16_ohm_m2": 56.7, "resistivity_times_mean_free_path_along_worst_axis_1e-16_ohm_m2": 58.9}, "ground_state": {"method": "r²SCAN", "program": "dft", "energy_above_hull_meV_per_atom": 15, "magnetic_order": "none"}, "notes_on_the_results": {"notes": ["The plasma frequency is 2.48 eV at 4° from c, 2.46 at 4° from the normal to the bc plane and 2.45 along b, with a root mean square of 2.46. On their own k-mesh, these sums have 0.10 states per eV and atom at the Fermi level.", "The resistivity times λ is 56.7 × 10⁻¹⁶ Ω m² at 16° from the normal to the ab plane, 57.5 at 16° from a and 58.9 along b, with a harmonic mean of 57.7."]}, "run_times": {"this_property": ["r²SCAN single point with band energies, 3 runs (12 atoms, 192 k-points): from 11 s (bands at 94 k-points) to 30 s (bands at 320 k-points) on 16 vCPUs (AMD EPYC), summing to 61 s.", "BoltzTraP2, band interpolation and Boltzmann transport, 2 runs (12 atoms, 6 bands): 5 s (256 irreducible k-points) and 7 s (94 irreducible k-points) on 4 vCPUs (AMD EPYC).", "Together these used 17 vCPU-minutes."]}}